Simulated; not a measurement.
{"formula": "CeMnO(AsO4)", "space_group": "C2/c", "property": "band gap", "method": {"name": "HSE06, without phonons or spin–orbit coupling", "program": "dft", "known_error": "In our tests on 44 magnetic insulators of 3d metals, HSE06 missed the measured gap, mostly an edge of absorption, by 0.7 eV on average, and was usually too wide."}, "notes": ["The least direct gap is taken within one spin.", "HSE06 can hold up moments and open a false gap in a compound that is really a metal, as many with one d electron or a mixed valence are.", "The remaining notes are on the crystal's structure and ground state.", "r²SCAN+U can choose the wrong magnetic order, or give one to a crystal that really has none."], "caution": "The crystal's structure or ground state is in some doubt; see the notes after the results.", "values": {"band_gap_eV": 1.98, "gap_type": "between opposite spins", "valence_top_at": "Γ", "conduction_bottom_at": "Γ", "least_direct_gap_eV": 2.41, "least_direct_gap_at": "Γ", "sizes_of_the_largest_moments_within_atomic_spheres_μB": {"Mn": 3.91, "Ce": 0.94}}, "structure": {"cell": {"a": 8.495, "b": 9.076, "c": 8.022, "beta": 118.68}, "sites": [["Ce", "4a", 0, 0, 0], ["Mn", "4e", 0, 0.3231, 0.25], ["As", "4e", 0, 0.6345, 0.25], ["O", "4e", 0, 0.1135, 0.25], ["O", "8f", 0.0074, 0.2625, 0.5799], ["O", "8f", 0.1713, 0.4916, 0.8433]], "relaxed_in": "r²SCAN+U (U = 1 eV on Ce and 1.7 eV on Mn)", "starting_structure": "a calculated one from the Alexandria database"}, "ground_state": {"method": "r²SCAN+U", "program": "dft", "energy_above_hull_meV_per_atom": 160, "band_gap_eV": 0.42, "magnetic_order": "ferromagnetic", "kind_of_order_is_decided_in_this_method": false}, "notes_on_the_results": {"notes": ["The valence top is in the majority spin, and the conduction bottom in the other.", "The remaining notes are on the crystal's structure and ground state.", "The magnetic order is undecided, since the lowest states are too close to rank with confidence.", "The gap depends on the order: in r²SCAN+U and on the same k-points, another state, with opposed spins and no net moment, has a gap that is 0.16 eV wider."]}, "run_times": {"this_property": ["HSE06 single point with band energies (16 atoms, 32 k-points, bands at 2 k-points, spin-polarised): 5.5 min on 16 vCPUs (AMD EPYC)."]}}